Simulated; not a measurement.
{"formula": "PaSe4Br6", "space_group": "P-1", "property": "band gap", "method": {"name": "HSE06, without phonons or spin–orbit coupling, but for the values that name the coupling", "program": "dft", "known_error": ""}, "notes": ["Whether the gap is direct is judged in the zone of the magnetic cell, which is twice as large as the crystal's primitive cell and folds its bands.", "That is with the moments along c, and is only an estimate, since a magnet's band edges may be other states in the two methods.", "The remaining notes are on the crystal's structure and ground state.", "Few compounds of Pa have been made, so a missing competing phase is likelier than usual.", "r²SCAN+rVV10 can choose the wrong magnetic order, or give one to a crystal that really has none."], "caution": "The crystal's structure or ground state is in some doubt; see the notes after the results.", "values": {"band_gap_eV": 1.17, "gap_type": "indirect", "least_direct_gap_eV": 1.22, "band_gap_with_spin_orbit_eV": 1.06, "sizes_of_the_largest_moments_within_atomic_spheres_μB": {"Se": 0.14}}, "structure": {"cell": {"a": 6.589, "b": 6.775, "c": 8.453, "alpha": 93.03, "beta": 98.37, "gamma": 97.91}, "sites": [["Pa", "1a", 0, 0, 0], ["Se", "2i", 0.3076, 0.5291, 0.3567], ["Se", "2i", 0.3741, 0.2776, 0.5301], ["Br", "2i", 0.0823, 0.8284, 0.718], ["Br", "2i", 0.1966, 0.3484, 0.9287], ["Br", "2i", 0.3602, 0.9178, 0.1639]], "relaxed_in": "r²SCAN+rVV10", "starting_structure": "a guess, made by putting other elements into another crystal's structure, and relaxing or resizing it with learned potentials"}, "ground_state": {"method": "r²SCAN+rVV10", "program": "dft", "energy_above_hull_meV_per_atom": 10, "band_gap_eV": 0.49, "band_gap_with_spin_orbit_eV": 0.38, "magnetic_order": "antiferromagnetic"}, "notes_on_the_results": {"notes": ["The gap with spin–orbit coupling is HSE06's, less the 0.11 eV that the coupling takes from the gap in r²SCAN+rVV10 on this structure.", "The coupling changes the ground state's gap by at most a third, and on average narrows its direct gaps by under a third of the least one, so the bands are taken not to be inverted by it.", "The remaining notes are on the crystal's structure and ground state.", "The crystal's relaxation moved far from the starting structure.", "Each spin is spread over several atoms or lies between them. The spin density's absolute value adds up to 1.07 μB per formula unit, and the moments within atomic spheres, without their signs, to 0.54. The state that counts as parallel spins has a net moment of 1.00 μB per formula unit."]}, "run_times": {"this_property": ["HSE06 single point with band energies (22 atoms, 12 k-points, bands at 5 k-points, spin-polarised): 12 min on 32 vCPUs (Intel Xeon)."]}}